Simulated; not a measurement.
{"formula": "Ti4GeSi7", "space_group": "I2_12_12_1", "property": "dilute substitutional solute", "of": {"solute": "In"}, "method": {"name": "r²SCAN supercell, relaxed in a fixed cell and corrected for its strain", "program": "dft", "known_error": "In pure non-magnetic metals, plain r²SCAN missed 22 measured heats of solution by 0.13 eV on average and up to 0.5, 32 changes of volume by 0.6 Å³ and up to 3.8, with transition metals' the worst, and 18 bindings with a vacancy by 0.07 eV and up to 0.2, and all three heats at saturation were 0.3 to 0.7 eV too high; no compound was checked."}, "notes": ["No site between the atoms was calculated. Each relaxation kept its starting symmetry, so a lower form with less would have been missed. Zero-point motion and the entropy of vibrations are left out.", "An element's sites are numbered in the order in which the structure lists them."], "structure": {"cell": {"a": 8.28, "b": 8.553, "c": 9.618}, "sites": [["Ti", "4a", 0.2494, 0, 0.25], ["Ti", "4b", 0.25, 0.5006, 0], ["Ti", "4c", 0, 0.25, 0.3747], ["Ti", "4c", 0, 0.25, 0.8766], ["Ge", "4a", 0.5862, 0, 0.25], ["Si", "4a", 0.9164, 0, 0.25], ["Si", "8d", 0.0894, 0.0015, 0.0031], ["Si", "8d", 0.1624, 0.2509, 0.1257], ["Si", "8d", 0.1633, 0.2461, 0.6218]], "relaxed_in": "r²SCAN", "starting_structure": "an ordered model of a disordered alloy, made by putting other elements into a structure from the Materials Project or the Crystallography Open Database and relaxing it with the learned potential PET-OMat"}, "values": {"replaces": "Ge", "heat_of_solution_from_its_element_eV": 1.37, "chemical_potential_of_the_replaced_atom_for_that_heat_from_its_element_eV": 0.0, "heat_of_solution_at_saturation_eV": 1.37, "change_of_volume_Å3_per_solute_atom": 8.4}, "ground_state": {"method": "r²SCAN", "program": "dft", "energy_above_hull_meV_per_atom": 45, "magnetic_order": "none"}, "notes_on_the_results": {"notes": ["One atom of In took the place of one of Ge or Si or Ti in a supercell of 96 atoms that repeats every 11.9 Å, and the atoms were relaxed in the fixed cell. Each of nine unlike sites was calculated.", "Its heat of solution on Ge is 1.37 eV, counted from tetragonal In (space group I4/mmm). That is for the growth of the host that favours the solute most, with a chemical potential, counted from the element at 0 K, of 0.00 eV for Ge, in equilibrium with solid TiSi₂ from the Materials Project and solid TiSi from the Materials Project. It would be 1.53 eV on Si4, 1.55 eV on Si3, 1.57 eV on Si1, 1.61 eV on Si2, 2.63 eV on Ti2, 2.70 eV on Ti4, 2.91 eV on Ti3 and 2.98 eV on Ti1, in the growth that favours each. None of the compounds of In that were calculated would form first in that growth, so the heat at saturation is the same. The higher that is, the less dissolves. The host lies 45 meV per atom above its competing phases, which set the chemical potentials. Its own atoms' are on average that much higher, and one element's may be several times that, which would shift the heats.", "Relaxing moves the nearest atoms: 5 Ti by 0.08 Å outwards on average; 5 Si by 0.04 Å outwards on average. By the cell's stress and the host's bulk modulus, each atom of In would swell the crystal by 8.4 Å³, or 59% of a mean atom's volume. For the fixed cell's strain, 0.02 eV has been taken off its energy there. No moment was put on the solute."]}, "run_times": {"this_property": ["Choice of a supercell: 1 s on 16 vCPUs (AMD EPYC).", "r²SCAN single point (24 atoms, 500 k-points): 2.1 min on 4 vCPUs (Intel Xeon 6975P-C).", "r²SCAN single point, 2 runs (24 atoms, 500 k-points): 4 s each on one H100 GPU.", "r²SCAN single point, 18 runs (96 atoms): from 1.9 min (16 k-points, spin-polarised) to 8.0 min (5×5×5 k-mesh) on 16 vCPUs (AMD EPYC), summing to 79 min.", "r²SCAN relaxation in a fixed cell, 18 runs (96 atoms, 16 k-points): from 67 s (4 steps) to 2.4 min (5 steps) on 16 vCPUs (AMD EPYC), summing to 29 min.", "Together these used 29 vCPU-hours and 8 s of an H100.", "Its runs, timed or not, include those on the perfect crystal, but not any shared ones behind its elements' energies and its competing phases."]}}